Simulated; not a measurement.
{"formula": "Cu5AgZn6", "space_group": "Cmmm", "property": "orbital make-up of the electronic states", "method": {"name": "r²SCAN, with Löwdin's projections of the states", "program": "our DFT code", "known_error": "In our tests on 61 crystals, our DFT code and VASP agreed within 0.05 eV on a centre and 1 point on a share nine times in ten, but another choice of orbitals often changes a share by 10 to 60% of itself, and typically moves a centre by 0.1 eV, or by 0.3 for an early metal's d and 0.7 for a metal's p."}, "notes": ["Our DFT code projects the states on free atoms' orbitals, made orthogonal by Löwdin's method, and our own script averages over energy, so counts and shares are approximate.", "A shell's centre is the mean energy of the middle 80% of its filled states, over all its element's atoms, and its marks are the means around their 10% and 90% points. Its count includes its share of the bonds, so a formally empty shell has one too.", "In our tests against measurement (in arXiv:1505.05245 and arXiv:2007.11150), r²SCAN put the d states of Zn and Cd 1.6 to 3.2 eV too high.", "Energies are from the Fermi level, and states are counted down to −12 eV, or −17 for Zn 3d. A shell may have gaps between its marks, so its centre is a mean and needn't be a level. Weight in a distant band can pull a mark far out, and the centre too.", "Densities of states are of both spins, and are converged to about 5%, except beside narrow peaks and in dips. Those at the Fermi level are averaged over about 0.1 eV, so beside a steep edge they take in its tail."], "caution": "Some of these results are doubtful; see the notes after them.", "structure": {"cell": {"a": 3.902, "b": 11.739, "c": 6.805}, "sites": [["Cu", "2a", 0, 0, 0], ["Cu", "4i", 0, 0.3338, 0], ["Cu", "4j", 0, 0.3286, 0.5], ["Ag", "2d", 0, 0, 0.5], ["Zn", "4l", 0, 0.5, 0.2366], ["Zn", "8n", 0, 0.1702, 0.2421]], "relaxed_in": "r²SCAN", "starting_structure": "a calculated one from the Alexandria database"}, "values": {"filled_shells": {"Cu 3d": {"electrons_per_atom": 9.8, "centre_eV": -3.35, "lower_mark_eV": -4.5, "upper_mark_eV": -2.6}, "Ag 4d": {"electrons_per_atom": 9.8, "centre_eV": -5.71, "lower_mark_eV": -7.4, "upper_mark_eV": -4.2}, "Zn 3d": {"electrons_per_atom": 10.0, "centre_eV": -7.78, "lower_mark_eV": -8.2, "upper_mark_eV": -7.1}}, "states_at_the_fermi_level_per_eV_per_atom": 0.23, "mean_states_per_eV_per_atom_in_ranges_from_the_fermi_level": {"−1.5 to 0 eV": 0.3, "−0.3 to 0 eV": 0.26, "0 to 0.3 eV": 0.22, "0 to 1.5 eV": 0.2}, "shares_at_the_fermi_level_percent": {"Cu 3d": 12, "Ag 4d": 1, "Zn 3d": 1, "the rest": 86}, "states_at_the_fermi_level_per_eV_per_atom_of_its_element": {"Cu 3d": 0.065, "Ag 4d": 0.035, "Zn 3d": 0.006}}, "ground_state": {"method": "r²SCAN", "program": "our DFT code", "energy_above_hull_meV_per_atom": 30, "magnetic_order": "none"}, "notes_on_the_results": {"notes": ["Within 1.5 eV of the Fermi level the density of states, per eV and atom and averaged over about 0.1 eV, is highest (0.38) at the lower end of that range. Within 1.5 eV of the Fermi level it is lowest (0.17) at +1.10 eV.", "The rest of the states lies in shells that aren't named, such as most elements' outer s, or in no orbital, as between the atoms. At the Fermi level it is so large that the named shells are a poor description. Most metals' empty p shells aren't projected on, so their neighbours' counts and shares take in part of that weight.", "The remaining notes are on the crystal's structure and ground state.", "The crystal's relaxation began in space group C2/m with 12 atoms in the primitive cell, and ended within 0.03 Å of the higher symmetry of space group Cmmm."]}, "run_times": {"this_property": ["Our DFT code, r²SCAN single point with density of states (12 atoms, 500 k-points, 3,240-point k-mesh for the density of states): 82 s on 16 vCPUs (Intel Xeon)."]}}